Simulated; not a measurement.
{"formula": "Cd2TiO4", "space_group": "Fd-3m", "property": "band gap", "method": {"name": "HSE06, without phonons or spin–orbit coupling, but for the values that name the coupling", "program": "dft", "known_error": "In our tests on 25 oxides of early transition metals to which it gave 2 to 4 eV, HSE06 missed the measured gap, mostly an edge of absorption, by 0.4 eV on average, and was usually too wide."}, "structure": {"origin_choice": 2, "cell": {"a": 8.991}, "sites": [["Cd", "16c", 0, 0, 0], ["Ti", "8b", 0.375, 0.375, 0.375], ["O", "32e", 0.2567, 0.2567, 0.2567]], "relaxed_in": "r²SCAN", "starting_structure": "a calculated one, made by putting other elements into a structure from the Materials Project or the Crystallography Open Database and relaxing it with the learned potential PET-OMat"}, "values": {"band_gap_eV": 3.93, "gap_type": "direct", "valence_top_at": "Γ", "conduction_bottom_at": "Γ", "least_direct_gap_eV": 3.93, "band_gap_with_spin_orbit_eV": 3.92}, "ground_state": {"method": "r²SCAN", "program": "dft", "energy_above_hull_meV_per_atom": 49, "band_gap_eV": 2.94, "magnetic_order": "none"}, "notes_on_the_results": {"notes": ["The gap with spin–orbit coupling is HSE06's, less the 0.01 eV that the coupling takes from the gap in r²SCAN on this structure."]}, "run_times": {"this_property": ["HSE06 single point (14 atoms, 4×4×4 k-mesh): 14 s on 16 vCPUs (Intel Xeon).", "r²SCAN+SOC single point with band energies (14 atoms, 4×4×4 k-mesh, with a search for the band edges over many further k-points): 3 s on 16 vCPUs (AMD EPYC).", "Together these used 4.5 vCPU-minutes.", "Of these, the runs added for a study of the band edges with spin–orbit coupling (methods run: r²SCAN+SOC) used 48 vCPU-seconds.", "A calculation may also rest on runs that weren't added for it."]}}